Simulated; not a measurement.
{"formula": "MoSn2", "space_group": "P6_222", "property": "surface energy and work function", "of": {"face": "(0 0 0 1)", "terminations": ["Sn, with 2 Mo at 0.90 Å beneath it as cut", "2 Sn, with Sn at 1.47 Å beneath it as cut"]}, "method": {"name": "r²SCAN on a slab", "program": "dft", "known_error": "In our r²SCAN tests, work functions were 0.2 eV too low on average and up to 0.7 (37 faces of 16 crystals), and five elements' mean surface energies within 21% of measurement; compounds' are untested."}, "notes": ["The surface stress is rough: in our test on one face of a metal, it went from 0.8 to 1.9 N/m with the mesh and the thickness.", "The cut breaks 34.2 Sn–Sn (2.94 to 3.64 Å) and 15.2 Mo–Sn (2.86 Å) bonds per nm², for the two new faces together.", "The slab's two sides differ, so its energy and stress are their means, and any pair of numbers is in the order of the terminations.", "The slab is bare and stoichiometric. A learned potential (PET-OMat) chose its cut and starting positions, from which r²SCAN relaxed it, with its middle held. A reconstruction may have been missed, and no other thickness was tried.", "The values leave out spin–orbit coupling.", "The remaining notes are on the crystal's structure and ground state.", "r²SCAN puts grey tin, the reference for Sn, about 0.1 eV per atom too far below white tin, the metal (against the real difference in Mehl et al., arXiv:2010.07168). So a metal's formation energy can be about 0.1 eV too high for each Sn atom, as our fit to measured intermetallics also finds, with a wide scatter. That changes its energy above the hull only where elemental Sn is a competing phase."], "values": {"mean_surface_energy_J_per_m2": 1.16, "work_function_eV": [4.56, 4.54], "mean_tensile_surface_stress_averaged_over_directions_N_per_m": 1.1, "outer_atoms_move_out_from_slab_middle_A": [{"Sn": -0.03}, {"Sn": 0.05}]}, "structure": {"cell": {"a": 5.513, "c": 14.241}, "sites": [["Mo", "3a", 0, 0, 0], ["Mo", "3c", 0.5, 0, 0], ["Sn", "6f", 0.5, 0, 0.3968], ["Sn", "6j", 0.1673, 0.3346, 0.5]], "relaxed_in": "r²SCAN", "starting_structure": "a calculated one from the Materials Project", "slab": {"atoms": 18, "thickness_A": 14.2, "surface_cell": {"a": 5.51, "b": 5.51, "gamma": 120.0}}}, "ground_state": {"method": "r²SCAN", "program": "dft", "energy_above_hull_meV_per_atom": 61, "magnetic_order": "none"}, "notes_on_the_results": {"notes": ["Another cut of this face gives 1.17 J/m²."]}, "run_times": {"this_property": ["The learned potential PET-OMat, first guess at the structure, which DFT may not use (18 atoms): 7 s on 4 vCPUs (AMD EPYC).", "The learned potential PET-OMat, screening and relaxations of candidate slabs, 3 runs (at most 112 atoms): from 34 s (1 face) to 4.5 min (13 faces) on 16 vCPUs (AMD EPYC), summing to 6.1 min.", "r²SCAN relaxation in a fixed cell, 5 runs (cell with vacuum): from 3.0 min (18 atoms, 49 k-points, 6 steps) to 34 min (54 atoms, 21 k-points, 10 steps) on 16 vCPUs (AMD EPYC), summing to 96 min.", "r²SCAN single point, 9 runs: from 19 s (18 atoms, 500 k-points) to 8.6 min (54 atoms, 40 k-points, cell with vacuum) on 16 vCPUs (AMD EPYC), summing to 33 min.", "Together these used 36 vCPU-hours.", "These runs were for 5 cuts of its faces together."]}}